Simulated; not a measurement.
{"formula": "HgCdSe2", "space_group": "Cm", "property": "infrared spectrum", "method": {"name": "r²SCAN+rVV10, from the harmonic vibrations at Γ and the Born charges, with the response to a field in r²SCAN", "program": "dft", "known_error": "In our tests of r²SCAN on 200 measured infrared and Raman lines of 41 crystals, half of the frequencies were within 1.6% and nine in ten within 7%, soft ones worst, but no intensity was compared with a measurement."}, "notes": ["By symmetry, the optical modes are 14A′ + 7A″, seen in both Raman and infrared spectra.", "Only a few kinds of bond are examined in naming a mode's motion, so it may also stretch others.", "The lines are at their harmonic, transverse frequencies. Stability away from Γ wasn't calculated. Intensities are areas, averaged over directions and for a mole of the formula as it's written. A relative one has the largest as 100. Brackets give the direction of the field that is absorbed. Only the main shares of the kinetic energy are given.", "The remaining notes are on the crystal's structure and ground state.", "The ground state's two gaps alone don't show whether spin–orbit coupling has inverted the bands."], "caution": "Some of these results are doubtful; see the notes after them.", "values": {"infrared_active_lines": 21, "strongest_line_cm-1": null}, "structure": {"cell": {"a": 16.008, "b": 4.331, "c": 7.487, "beta": 117.76}, "sites": [["Hg", "2a", 0, 0, 0], ["Hg", "2a", 0.249, 0, 0.5837], ["Cd", "2a", 0.4988, 0, 0.4993], ["Cd", "2a", 0.7498, 0, 0.0858], ["Se", "2a", 0.0607, 0, 0.3967], ["Se", "2a", 0.312, 0, 0.3114], ["Se", "2a", 0.563, 0, 0.8946], ["Se", "2a", 0.8118, 0, 0.8143]], "relaxed_in": "r²SCAN+rVV10", "starting_structure": "a calculated one from the Alexandria database"}, "ground_state": {"method": "r²SCAN+rVV10", "program": "dft", "energy_above_hull_meV_per_atom": 19, "magnetic_order": "none"}, "notes_on_the_results": {"notes": ["In r²SCAN+rVV10 the least direct gap is only 0.17 eV, under our limit of 0.3 eV, below which the response to a field may not be converged. So the spectrum's numbers are only as calculated, and none but the number of lines counts as a value.", "The second strongest line, at 151 cm⁻¹, is 97% as strong as the strongest, so a small error could make them change places.", "The Born charges, as means over directions and each element's atoms, are 2.81 for Hg, 2.29 for Cd and −2.55 for Se.", "The lowest frequency is too near zero to tell whether the crystal would distort, since for such a vibration a real one under 20 cm⁻¹ can't be told from an imaginary one.", "The highest longitudinal wave lies at 192 cm⁻¹.", "Spin–orbit coupling more than halves the gap in r²SCAN+rVV10, so these values, which leave it out, may be far off.", "The remaining notes are on the crystal's structure and ground state.", "In r²SCAN+rVV10, a gap as narrow as this crystal's is often half the real one, or less."]}, "run_times": {"this_property": ["r²SCAN+rVV10 finite-difference Γ-point phonons with their ground state (8 atoms, 200 k-points): 4.2 min on 16 vCPUs (AMD EPYC).", "r²SCAN DFPT permittivity and Born charges with their ground state (8 atoms, 200 k-points, 1,080-point k-mesh for the density and further k-points of its own for the field's response): 1.9 min on 16 vCPUs (AMD EPYC).", "Together these used 97 vCPU-minutes."]}}